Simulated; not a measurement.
{"formula": "Hf2RuAu", "space_group": "P4/mmm", "property": "electric field gradients and quadrupole couplings", "method": {"name": "r²SCAN", "program": "dft", "known_error": "These runs use's own PAW data, which differ from the ground state's."}, "notes": ["The gradients are for atoms at rest. Vzz is the tensor's principal value of largest size. A coupling is the size of eQVzz/h, for the isotope's tabulated quadrupole moment Q (Stone, IAEA, INDC(NDS)-0833, 2021).", "Spin–orbit coupling is left out, which can move the gradients at and beside Hf and Au. In our tests it moved some heavy elements' by next to nothing, and Bi's in Bi₂Se₃ by over half."], "caution": "Some of these results are doubtful; see the notes after them.", "values": {"sites": {"Hf": {"Vzz_1e21_V_per_m2": 0.96, "asymmetry": 0.0, "isotope": "177Hf", "quadrupole_coupling_size_MHz": 77.8, "highest_NQR_line_MHz": 16.7}, "Ru": {"Vzz_1e21_V_per_m2": 0.99, "asymmetry": 0.0, "isotope": "101Ru", "quadrupole_coupling_size_MHz": 11.0, "highest_NQR_line_MHz": 3.31}, "Au": {"Vzz_1e21_V_per_m2": 0.26, "asymmetry": 0.0, "Vzz_axis": "along c", "isotope": "197Au", "quadrupole_coupling_size_MHz": 3.49, "highest_NQR_line_MHz": 1.74}}}, "structure": {"cell": {"a": 3.208, "c": 7.065}, "sites": [["Hf", "2g", 0, 0, 0.232], ["Ru", "1c", 0.5, 0.5, 0], ["Au", "1d", 0.5, 0.5, 0.5]], "relaxed_in": "r²SCAN", "starting_structure": "a calculated one from the Alexandria database"}, "ground_state": {"method": "r²SCAN", "program": "dft", "energy_above_hull_meV_per_atom": 101, "magnetic_order": "none"}, "notes_on_the_results": {"notes": ["At Au, a coarser mesh of k-points changes the gradient by 16%.", "By Löwdin's projections in the DFT code, Au's d orbitals hold 9.52 electrons, and dxy + dx²−y² − (dxz + dyz)/2 − dz² is +0.02, with z along the axis of Vzz. These counts move charge from anions to cations, so they compare only between sites with like neighbours, and to about 0.03 electron. A positive imbalance makes Vzz more positive, but uneven p orbitals, which aren't counted, often outweigh it.", "The gradient at Au is less sure than the known error says. Those of linear gold(I) were 11 to 38% too small, and those of square-planar gold(III) up to 1.9 mm/s off, most of all where the measured one is near zero.", "At Hf and Ru, a coarser mesh of k-points may change the gradient by up to a quarter, or by 0.04 × 10²¹ V/m² where it is small."]}, "run_times": {"this_property": ["r²SCAN single point with electric field gradients (4 atoms, 13,750 k-points): 78 s on 4 vCPUs (Intel Xeon).", "r²SCAN single point with electric field gradients on a coarser k-mesh as a check (4 atoms, 5,184 k-points): 85 s on 4 vCPUs (Intel Xeon).", "r²SCAN single point (4 atoms, 2,890 k-points): 56 s on 4 vCPUs (Intel Xeon).", "Together these used 15 vCPU-minutes."]}}